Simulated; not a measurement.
{"subject": "Diffusion of one Ti adatom on bare β-Si₃N₄(0001)", "series": ["Adatoms on bare β-Si₃N₄(0001), in which the adatom changes", "Ti adatoms on bare faces of compounds and semiconductors, in which the substrate changes"], "substrate": "The cell has H₁₈N₆₀Si₄₅ and one adatom, in 13.16 × 13.16 Å at 120°, and is 22.8 Å high. The slab was cut from the bulk crystal, with five atomic planes. Its lowest layers are held at the bulk's places, and their cut bonds are capped with H. Its top was annealed with the learned potential PET-MAD-S 1.6, and r²SCAN+rVV10 then chose among several forms. Its lattice constants are r²SCAN+rVV10's. This is the cleaved face, whose threefold Si and twofold N atoms have states in the gap. The crystal's own narrow channels run straight through the slab, to its held back. So a structure in which the slab's atoms have moved far can count some of that gain as binding. The clean slab was relaxed in each semilocal method, also from one random shake, which found nothing lower by over 0.02 eV.", "method": {"r²SCAN+rVV10": "Plane-wave PAW in the DFT code, with a cutoff of 510 eV (the middle of a smooth one), 2 × 2 k-points centred on Γ, Gaussian smearing of 0.01 eV extrapolated to zero, and a dipole correction. Spin is collinear, with a free moment. Each site and saddle is converged to 0.03 eV/Å on DFT's own forces, and each saddle's DFT curvature along its path is negative or nearly zero, unless a doubt says otherwise. Forces had an SCF tolerance of 1e-6 eV an atom, which is looser than the default. Each energy had the default, and the program's search for lower electronic states.", "rev-vdW-DF2": "Converged in the same way in the same cell, with a cutoff of 510 eV. r²SCAN+rVV10's points didn't give its barriers, so it had a search of its own, from those paths.", "PBEsol": "Converged in the same way in the same cell, with a cutoff of 510 eV. r²SCAN+rVV10's points didn't give its barriers, so it had a search of its own, from those paths.", "HSE06+D3(BJ)": "Single points on r²SCAN+rVV10's structures, at 510 eV, with the search for lower electronic states. D3 has its published weights, under which its coefficients can jump along a path, so the barriers are HSE06's without it. Only each route's highest saddle was repeated.", "search": "The learned potential PET-MAD-S v1.6.0 and then PET-OMat-S v1.0.0, corrected to this case's 152 r²SCAN+rVV10 points, proposed the structures. From 17 unlike places it found 37 sites and traced 55 paths between sites. Exchange with the surface's atoms isn't covered. Every energy here is DFT's, but which sites a saddle joins, and the stability of each point in other directions, rest on that corrected potential. Routes that stop at a minimum beneath the surface weren't sought.", "left_out": "The energies have no zero-point or thermal part, and no spin–orbit coupling. The cell is neutral, and the surface has no defects but those named."}, "known_errors": ["Against 87 measured barriers on flat faces, mostly of metals, r²SCAN+rVV10's median error is 26% (0.08 eV), more often too high than too low, which misses our mark of 20%. Between cases that share an adatom or a substrate and differ by over 0.1 eV, it has the right order in 169 of 186 pairs, with a mean error of 47% of the mean difference. The measurements have errors too, and those of different laboratories sometimes differ severalfold. Only 9 of them aren't on metals (Ge(001), Si(001), TiO2(110), graphene), and there the median error is 31% (0.09 eV), or 26% in PBEsol.", "Against 26 measured adsorption energies of metal atoms, nearly all on metals, r²SCAN+rVV10's median error is 26% (0.53 eV; always guessing the measured median gives 15%), and it binds too strongly in 21. That misses our mark of 10%.", "A harder search from other starts, begun on another potential, was made for 19 random cases of this sort (4 slower ones, on the less symmetric faces above all, had not ended, and may do worse). It changed 1 of 18 barriers by over 0.03 eV (+0.12 eV), and 3 more had a value in only one of the searches. Rearranged structures are only met by chance, and it met one over 0.1 eV below the usual search's lowest in 4 of those cases. In one its lowest site was 0.1 eV (3%) lower.", "Thicker or wider slabs of this sort weren't tried with an adatom."], "meanings": "An adsorption energy is from the clean slab and the free atom, and is negative where the atom binds. A barrier for hopping is the highest saddle on the lowest route that was found from the adatom's lowest site to a copy of it, less that site's energy. A structure counts as rearranged, and not as a site, if an atom of the slab has left its place, or if the adatom lies over 2 Å below where it would touch the slab from above (by covalent radii).", "doubts": ["Some of these results are doubtful; see the notes after them."], "energies_eV": {"barrier for hopping, in the easiest direction": {"r²SCAN+rVV10": 2.568, "rev-vdW-DF2": 2.52, "PBEsol": 3.1, "HSE06": 2.335}, "adsorption energy": {"r²SCAN+rVV10": -6.997, "rev-vdW-DF2": -7.486, "PBEsol": -8.036, "HSE06+D3(BJ)": -6.745}}, "agreement_between_methods": ["The barrier for hopping spans 0.765 eV among these 4 methods, or 29% of their mean size.", "The adsorption energy spans 1.291 eV among these 4 methods, or 18% of their mean size.", "They agree on the sign of each energy that more than one of them gives."], "rates_per_second": {"about": "At 25, 100, 250 and 400 °C, for crossing one copy of that saddle from the site that its barrier counts from, by transition-state theory with no tunnelling or recrossing. Every method takes r²SCAN+rVV10's prefactors, which treat the adatom alone, on a held slab, as a quantum harmonic oscillator. The prefactors haven't been checked against measurements, and an error of 0.1 eV in a barrier changes a rate 49-fold at 25 °C and 5.6-fold at 400 °C.", "hopping, in the easiest direction": {"prefactor": "1.1e13, 1.0e13, 9.9e12, 9.8e12 (from vibrations of 6.2, 7.6 and 12.1 THz at the site, and 5.5 and 11.0 THz across the saddle)", "r²SCAN+rVV10": "4.1e-31, 2.1e-22, 1.8e-12, 5.8e-7", "rev-vdW-DF2": "2.7e-30, 9.4e-22, 5.2e-12, 1.3e-6", "PBEsol": "4.2e-40, 1.4e-29, 1.4e-17, 6.0e-11", "HSE06": "3.6e-27, 3.0e-19, 3.2e-10, 3.2e-5", "fastest_over_slowest": "8.5e12, 2.1e10, 2.3e7, 5.3e5"}}, "routes_in_r²SCAN+rVV10": {"barrier for hopping, in the easiest direction": "Routes of this height span the whole plane. On the corrected potential one of them has 12 moves, of 0.4, 0.1, 0.3, 0.1, 0.1, 0.3, 0.1, 0.3, 3.0, 1.0, 1.1 and 3.0 Å, and advances by (0.0, 7.6) Å. A move of under 0.3 Å is the surface's own rearrangement, such as a dimer's flip."}, "sites_and_saddles_in_r²SCAN+rVV10": {"lowest site": {"nearest_neighbours_A": "1 N at 1.92, 1 N at 1.99, 1 N at 2.07, 1 N at 2.39, 1 Si at 2.59, 1 Si at 2.67", "height_over_the_clean_slab's_outermost_atom_A": -0.22, "most_displaced_atom_of_the_slab": "Si, by 1.23 Å, with its neighbours 1 N at 1.76, 1 N at 1.79, 1 N at 1.91, 1 Si at 2.57, 1 Ti at 2.59 Å", "adatom's_Bader_charge_e": 1.95, "adatom's_Hirshfeld_moment_muB": 0.01, "cell's_moment_muB": 2.0, "highest_filled_and_lowest_empty_level_at_the_sampled_k_points_from_the_vacuum_eV": {"r²SCAN+rVV10": [-5.45, -4.38], "HSE06+D3(BJ)": [-5.82, -3.81]}, "atoms_around_the_adatom_A": "Ti 0.00 0.00 0.00; N -1.49 1.21 0.09; N 1.15 -1.61 -0.18; N 1.28 0.84 -1.39; N -1.94 -1.40 -0.14; Si 1.91 1.74 0.19; Si 2.11 -0.82 -1.43; Si -2.85 0.00 -0.19; Si -1.86 1.99 -1.47; Si 0.52 -3.31 -0.33; N -0.39 -2.90 -1.72; Si -2.03 -2.48 -1.48; Si 0.95 1.80 -2.89; N -3.01 0.75 -1.72; N -0.77 1.98 -2.89; N 1.66 -1.44 -2.98; N 1.72 3.49 0.28; N 3.79 -0.45 -1.34; N 3.65 2.01 -0.14; Si 0.64 -2.84 -3.03"}, "saddle of the hop": {"energy_over_the_lowest_site_eV": 2.568, "nearest_neighbours_A": "1 N at 1.81", "height_over_the_clean_slab's_outermost_atom_A": 1.17, "most_displaced_atom_of_the_slab": "Si, by 0.38 Å", "adatom's_Bader_charge_e": 1.29, "adatom's_Hirshfeld_moment_muB": 0.92, "highest_filled_and_lowest_empty_level_at_the_sampled_k_points_from_the_vacuum_eV": {"r²SCAN+rVV10": [-5.0, -4.01], "HSE06+D3(BJ)": [-5.33, -3.58]}, "adatom's_rough_share_of_the_motion_along_the_path": 0.93, "atoms_around_the_adatom_A": "Ti 0.00 0.00 0.00; N 0.91 0.52 -1.47; Si -1.35 -1.73 -1.41; Si -0.06 0.54 -2.93; Si 2.65 0.27 -1.36; N -1.06 -0.85 -2.92; N -1.04 1.94 -2.84; N -3.19 0.95 -1.37; N -0.72 -3.25 -1.41; N -3.17 -1.87 -1.17; N 3.33 1.92 -1.18"}, "other site 1": {"energy_over_the_lowest_site_eV": 0.164, "nearest_neighbours_A": "3 N at 2.14, 3 N at 2.53, 3 Si at 2.81", "height_over_the_clean_slab's_outermost_atom_A": -0.69, "most_displaced_atom_of_the_slab": "N, by 1.01 Å, with its neighbours 1 Si at 1.75, 1 Si at 1.84, 1 Si at 1.87 Å", "adatom's_Bader_charge_e": 1.77, "adatom's_Hirshfeld_moment_muB": 0.95, "cell's_moment_muB": 4.0, "highest_filled_and_lowest_empty_level_at_the_sampled_k_points_from_the_vacuum_eV": {"r²SCAN+rVV10": [-4.64, -3.37]}, "atoms_around_the_adatom_A": "Ti 0.00 0.00 0.00; N -1.89 -0.95 0.32; N 0.13 2.11 0.32; N 1.77 -1.17 0.32; N -2.02 1.04 -1.11; N 0.11 -2.27 -1.11; N 1.92 1.23 -1.11; Si -1.01 2.45 -0.94; Si -1.62 -2.10 -0.94; Si 2.63 -0.35 -0.94; Si -3.18 0.27 0.11; Si 1.83 2.62 0.11; Si 1.36 -2.89 0.11; N -2.03 -1.38 -2.50; N -0.18 2.45 -2.50; N 2.22 -1.07 -2.50; Si -2.63 0.23 -2.50; Si 1.12 -2.40 -2.50; Si 1.52 2.17 -2.50"}, "other site 2": {"energy_over_the_lowest_site_eV": 0.182, "nearest_neighbours_A": "1 N at 1.91, 1 N at 2.11, 1 N at 2.31, 1 N at 2.45, 1 Si at 2.59", "height_over_the_clean_slab's_outermost_atom_A": -0.04, "most_displaced_atom_of_the_slab": "Si, by 1.24 Å, with its neighbours 1 N at 1.77, 1 N at 1.82, 1 N at 1.88, 1 Si at 2.56, 1 Ti at 2.59 Å", "adatom's_Bader_charge_e": 1.71, "adatom's_Hirshfeld_moment_muB": 0.95, "highest_filled_and_lowest_empty_level_at_the_sampled_k_points_from_the_vacuum_eV": {"r²SCAN+rVV10": [-4.97, -3.8]}, "atoms_around_the_adatom_A": "Ti 0.00 0.00 0.00; N -1.50 1.18 -0.05; N 1.48 -1.48 -0.26; N 1.42 0.88 -1.60; N -1.91 -1.50 -0.29; Si 1.97 1.68 0.01; Si -2.80 -0.07 -0.37; Si 2.18 -0.71 -1.66; Si -1.82 1.89 -1.64; Si 0.84 -2.96 -0.50; N -0.25 -3.03 -1.76; N -2.98 0.66 -1.89; Si -1.95 -2.60 -1.60; Si 0.99 1.73 -3.08; N -0.74 1.89 -3.06; N 1.68 -1.49 -3.13; N 1.79 3.44 0.08"}, "other site 3": {"energy_over_the_lowest_site_eV": 0.264, "nearest_neighbours_A": "1 N at 2.10, 2 N at 2.11, 3 N at 2.51, 3 Si at 2.82", "height_over_the_clean_slab's_outermost_atom_A": -0.77, "most_displaced_atom_of_the_slab": "N, by 0.86 Å", "adatom's_Bader_charge_e": 1.76, "adatom's_Hirshfeld_moment_muB": -0.92, "highest_filled_and_lowest_empty_level_at_the_sampled_k_points_from_the_vacuum_eV": {"r²SCAN+rVV10": [-4.65, -3.6]}, "atoms_around_the_adatom_A": "Ti 0.00 0.00 0.00; N 1.71 -1.17 0.37; N 0.16 2.07 0.37; N -1.87 -0.90 0.37; N 1.94 1.18 -1.07; N -1.99 1.09 -1.07; N 0.05 -2.27 -1.07; Si 2.64 -0.41 -0.89; Si -0.97 2.50 -0.89; Si -1.68 -2.08 -0.89; Si 1.92 2.39 0.22; Si 1.11 -2.86 0.22; Si -3.04 0.47 0.22; N 2.21 -1.10 -2.44; N -0.16 2.47 -2.44; N -2.06 -1.37 -2.44; Si 1.54 2.18 -2.42; Si 1.12 -2.42 -2.43; Si -2.66 0.24 -2.42"}}, "in_the_other_searches": {"rev-vdW-DF2": {"lowest site": {"nearest_neighbours_A": "1 N at 2.00, 1 N at 2.04, 1 N at 2.07, 1 N at 2.45, 1 N at 2.52, 1 N at 2.53, 2 Si at 2.80", "size_of_the_adatom's_moment_muB": 0.01}, "saddle of the easiest hop": {"nearest_neighbours_A": "1 N at 1.84, 1 N at 2.08, 1 Si at 2.36", "size_of_the_adatom's_moment_muB": 0.0}}, "PBEsol": {"lowest site": {"nearest_neighbours_A": "3 N at 2.12, 2 N at 2.52, 1 N at 2.53, 3 Si at 2.81", "size_of_the_adatom's_moment_muB": 0.82}, "saddle of the easiest hop": {"nearest_neighbours_A": "1 N at 1.76", "size_of_the_adatom's_moment_muB": 0.59}}}, "clean_surface": {"band_edges_on_a_Γ_centred_3x3_mesh_from_the_vacuum_eV": {"r²SCAN+rVV10": [-6.19, -3.34], "HSE06+D3(BJ)": [-6.75, -3.02]}, "the_same_at_the_k_points_of_the_adatom's_runs,_which_can_miss_the_edges": {"r²SCAN+rVV10": [-6.19, -3.35], "HSE06+D3(BJ)": [-6.75, -3.03]}}, "free_atom": {"moment_muB": {"r²SCAN+rVV10": 4.0, "rev-vdW-DF2": 3.5, "PBEsol": 4.0, "HSE06+D3(BJ)": 2.0}, "note": "Each is that method's lowest state, while the real atom has 2 unpaired electrons (by ASE's table)."}, "notes_on_the_results": {"doubts": ["The search in rev-vdW-DF2 and PBEsol ended with a site or path that DFT hadn't converged and that might change a barrier.", "r²SCAN+rVV10 converged on a lower minimum than the one given, which the search's last paths don't include, so it may have missed a lower site.", "rev-vdW-DF2 converged on a lower saddle than the one given, which the search's last paths don't include, so it may have missed a lower route.", "The search met a structure in which the atom has gone beneath the surface, or displaced or reacted with its atoms, and which is 0.20 eV lower in rev-vdW-DF2. So any barriers are those of a metastable adatom, and the barrier to that structure, which wasn't calculated, may be lower.", "At the lowest site the atom lies within the top layers, with six or more of their atoms around it, so it is no ordinary adatom.", "At the lowest site an atom far from the adatom has moved by 0.8 Å, so its energy probably depends on the cell's size.", "At the other site 1 an atom far from the adatom has moved by 0.8 Å, so its energy probably depends on the cell's size.", "In r²SCAN+rVV10, rev-vdW-DF2, PBEsol and HSE06+D3(BJ) the spin differs between a site and its saddle. The barrier assumes that it changes freely, and a crossing of the two states elsewhere on the path could lie higher."]}, "run_times": ["r²SCAN+rVV10 relaxation of a clean slab (123 atoms): 97 s on 16 vCPUs (AMD EPYC).", "search for sites and paths on the learned potential PET-MAD-S v1.6.0 (124 atoms): 974 s on 16 vCPUs (Intel Xeon).", "r²SCAN+rVV10 single points that steer the search in the DFT code, 33 runs (124 atoms): 157 to 776 s each on 16 vCPUs (AMD EPYC, AMD EPYC 9755, Intel Xeon, Intel Xeon 6975P-C, Intel Xeon Platinum 8175M).", "search for sites and paths on the learned potential PET-OMat-S v1.0.0, corrected to the DFT points so far, 22 runs (124 atoms): 2,559 to 19,643 s each on 16 vCPUs (AMD EPYC, Intel Xeon).", "r²SCAN+rVV10 points that settle a minimum, and its search for lower states, in the DFT code, 7 runs (124 atoms): 447 to 1,431 s each on 16 vCPUs (AMD EPYC, Intel Xeon).", "r²SCAN+rVV10 points that settle a saddle, and its search for lower states, in the DFT code, 3 runs (124 atoms): 730 to 3,607 s each on 16 vCPUs (AMD EPYC, Intel Xeon).", "r²SCAN+rVV10 single points that steer the search in the DFT code, 8 runs (124 atoms): 12 to 33 s each on one H100.", "r²SCAN+rVV10 points that settle a minimum, and its search for lower states, in the DFT code, 3 runs (124 atoms): 46 to 87 s each on one H100.", "r²SCAN+rVV10 points that settle a saddle, and its search for lower states, in the DFT code (124 atoms): 166 s on one H100.", "r²SCAN+rVV10 single point of a clean slab, with the search for lower states, in the DFT code (123 atoms): 93 s on 16 vCPUs (AMD EPYC).", "r²SCAN+rVV10 states of a free atom in the DFT code (1 atoms): 75 s on 8 vCPUs (AMD EPYC).", "r²SCAN+rVV10 single point of a clean slab, for its band edges, in the DFT code (123 atoms): 9 s on one H200.", "r²SCAN+rVV10 single points for the adatom's vibrations in the DFT code, 2 runs (124 atoms): 26 to 29 s each on one H100.", "rev-vdW-DF2 relaxation of a clean slab, 2 runs (123 atoms): 43 to 146 s each on 16 vCPUs (AMD EPYC).", "rev-vdW-DF2 single point of a clean slab, with the search for lower states, in the DFT code (123 atoms): 86 s on 16 vCPUs (AMD EPYC).", "rev-vdW-DF2 states of a free atom in the DFT code (1 atoms): 124 s on 8 vCPUs (AMD EPYC).", "rev-vdW-DF2 points that settle a saddle, and its search for lower states, in the DFT code, 12 runs (124 atoms): 37 to 174 s each on one H100.", "rev-vdW-DF2 points that settle a minimum, and its search for lower states, in the DFT code, 4 runs (124 atoms): 30 to 99 s each on one H100.", "rev-vdW-DF2 single points that steer the search in the DFT code, 28 runs (124 atoms): 12 to 32 s each on one H100.", "PBEsol relaxation of a clean slab, 2 runs (123 atoms): 29 to 96 s each on 16 vCPUs (AMD EPYC).", "PBEsol single point of a clean slab, with the search for lower states, in the DFT code (123 atoms): 79 s on 16 vCPUs (AMD EPYC).", "PBEsol states of a free atom in the DFT code (1 atoms): 69 s on 8 vCPUs (AMD EPYC).", "PBEsol points that settle a saddle, and its search for lower states, in the DFT code (124 atoms): 60 s on one H100.", "PBEsol points that settle a minimum, and its search for lower states, in the DFT code, 5 runs (124 atoms): 34 to 78 s each on one H100.", "PBEsol single points that steer the search in the DFT code, 25 runs (124 atoms): 14 to 33 s each on one H100.", "HSE06+D3(BJ) single point of a clean slab, with the search for lower states, in the DFT code (123 atoms): 34 s on one H100.", "HSE06+D3(BJ) states of a free atom in the DFT code (1 atoms): 41 s on 8 vCPUs (AMD EPYC).", "HSE06+D3(BJ) single point of a clean slab, for its band edges, in the DFT code (123 atoms): 9 s on one H100.", "HSE06+D3(BJ) single points, with the search for lower states, in the DFT code (124 atoms): 132 s on one H100."]}